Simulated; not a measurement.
{"formula": "Rb2Mg(SO4)2·6H2O", "space_group": "P2_1/c", "property": "spin–orbit splittings at the band edges", "method": {"name": "r²SCAN with spin–orbit coupling", "program": "dft", "known_error": "In our tests on 11 semiconductors with no atom heavier than tellurium, r²SCAN's split-off energies were typically 5% under the measured ones (in Carrier and Wei, arXiv:cond-mat/0403409), while its gaps are usually too narrow, and its spin splittings have had only one test against measurement (Sakano et al., arXiv:1205.3005)."}, "notes": ["The bands, and so the gap, were made self-consistent with spin–orbit coupling, with no atom moved.", "The crystal has an inversion, which with time reversal keeps every level twofold, so no band's spins are split.", "Coordinates of k are in the reciprocal axes of the conventional cell.", "The remaining notes are on the crystal's structure and ground state.", "The gap in r²SCAN is typically 20 to 30% too narrow, by our tests."], "structure": {"cell": {"a": 6.225, "b": 12.394, "c": 9.177, "beta": 105.71}, "sites": [["Rb", "4e", 0.3431, 0.1512, 0.629], ["Mg", "2a", 0, 0, 0], ["H", "4e", 0.0129, 0.6868, 0.6485], ["H", "4e", 0.0755, 0.5975, 0.7729], ["H", "4e", 0.087, 0.1272, 0.2426], ["H", "4e", 0.3191, 0.0933, 0.2155], ["H", "4e", 0.3269, 0.6427, 0.5257], ["H", "4e", 0.3417, 0.5602, 0.4011], ["S", "4e", 0.2726, 0.6384, 0.0975], ["O", "4e", 0.0169, 0.1113, 0.8307], ["O", "4e", 0.0601, 0.6765, 0.1249], ["O", "4e", 0.1625, 0.1105, 0.1647], ["O", "4e", 0.2268, 0.5748, 0.9564], ["O", "4e", 0.2955, 0.5673, 0.4945], ["O", "4e", 0.3945, 0.5688, 0.2253], ["O", "4e", 0.4162, 0.7324, 0.0887]], "relaxed_in": "r²SCAN", "starting_structure": "a calculated one from the Materials Project"}, "values": {"r²SCAN_gap_without_the_coupling_eV": 5.86, "r²SCAN_gap_with_the_coupling_eV": 5.86, "valence_top_at": "near k = (0.42, 0, −0.5)", "conduction_bottom_at": "Γ", "valence_spin_splitting_meV": 0, "valence_spin_splitting_coefficient_α_eV_Å": 0, "conduction_spin_splitting_meV": 0, "conduction_spin_splitting_coefficient_α_eV_Å": 0}, "ground_state": {"method": "r²SCAN", "program": "dft", "energy_above_hull_meV_per_atom": 0, "magnetic_order": "none"}, "notes_on_the_results": {"notes": ["Without the coupling, neither edge is a threefold level that lies clear of the other bands, so no split-off energy is given."]}, "run_times": {"this_property": ["r²SCAN+SOC single point with band energies (62 atoms, 12 k-points, with a search for the band edges over many further k-points): 28 s on 16 vCPUs (AMD EPYC)."]}}